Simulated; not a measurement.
{"formula": "ZrP2S6", "space_group": "P4_2/m", "property": "point defect", "of": {"defect": "Cl on S's site", "site": ["S", "8k", 0.207, 0.3066, 0.1791]}, "method": {"name": "DD-RSH-CAM supercell at one k-point, with the atoms held where r²SCAN left them after a search in PBEsol, and corrected for its size", "program": "VASP 6.6.1, with our DFT code for the band gap and the permittivities, and pydefect 0.10.1 for the correction", "known_error": "Seventeen donors' levels were 0.19 eV from measured ones on average, but the six deeper than 0.1 eV were 0.4 off and the worst 1.7."}, "notes": ["VASP then ran DD-RSH-CAM on four of the defect's structures and on the perfect cell, with the atoms held. Those are the states that were stable in r²SCAN or might become so, and the hybrid hasn't tested any other charge. The valence-band top is the perfect cell's highest level, moved by r²SCAN's step from its k-point to the true top, and the gap of 3.0 eV is DD-RSH-CAM's by our DFT code. DD-RSH-CAM's share of exact exchange falls from 100% at short range to 18% at long range, which is the inverse of the crystal's electronic permittivity, and is half way between at 0.4 Å. Where a band edge is made of d levels whose shell isn't full, DD-RSH-CAM's gap can be far too wide: by 1 to 3 eV in the monoxides from MnO to NiO (Liu et al., 2020, J. Phys.: Condens. Matter 32, 015502). In our tests it is 0.7 eV too wide in TiO₂, whose shell is empty, and in LiCoO₂, whose cobalt has no moment, it is 6.5 eV where HSE06 gives 4.2.", "Only the nearest neighbours are listed, so longer bonds may be left out.", "The remaining notes are on the crystal's structure and ground state.", "The gap in r²SCAN is typically 20 to 30% too narrow, by our tests."], "caution": "Some of these results are doubtful; see the notes after them.", "values": {"host_band_gap_eV": 3.03, "stable_charges": [1, -1], "transition_levels": [{"charges": "+1/-1", "above_valence_band_eV": 1.97, "below_conduction_band_eV": 1.07}]}, "structure": {"cell": {"a": 6.8, "c": 9.548}, "sites": [["Zr", "2e", 0, 0, 0.25], ["P", "4j", 0.0554, 0.3431, 0], ["S", "4j", 0.1807, 0.8405, 0], ["S", "8k", 0.207, 0.3066, 0.1791]], "relaxed_in": "r²SCAN", "starting_structure": "a calculated one from the Materials Project"}, "ground_state": {"method": "r²SCAN", "program": "our DFT code", "energy_above_hull_meV_per_atom": 0, "magnetic_order": "none"}, "notes_on_the_results": {"notes": ["Charges from +1 to −1 were calculated, in a supercell of 54 atoms whose images lie 9.6 Å apart. There, at one mean-value k-point, away from Γ, VASP relaxed ten defect structures with PBEsol, and then, with r²SCAN, the best at each charge that the defect held. A relaxation stops, often at its first step in the second functional, once it is predicted to gain under 4 meV more in the first or 8 meV in the second, and that gain is counted. One that runs out of steps may have up to 50 meV left. The size correction (after Kumagai and Oba) uses a static permittivity of 7.3 to 11.9 by axis. Of two sites it is on the one that is lowest at a charge of +1, by 0.14 eV in PBEsol. Its other charges were started only there, and on another site its levels may differ.", "As the Fermi level rises through the gap, the defect's charge goes from +1 to −1. (+1/−1) lies 1.97 eV above the valence-band top and 1.07 eV below the conduction-band bottom. It takes more than one electron at once (negative U), and there the charge 0 lies 0.14 eV higher.", "Counting from the valence-band top, the study from r²SCAN's energies, in HSE06's gap of 2.5 eV, has (+1/0) at 1.62 eV; (0/−1) unsettled at 1.70 eV. That puts (+1/0) 0.89 eV below HSE06's conduction-band bottom. That study's energy at a charge of 0 isn't plain r²SCAN's, whose self-interaction tends to spread a carrier. The trapped electron's energy is taken from its orbital, as calculated in the same structure without that carrier. Not all of that study's levels are settled.", "At a charge of +1, it has 1 P at 2.13 Å, where S had 1 P at 2.01 Å. At a charge of −1, it has 1 Zr at 2.42 Å and 1 P at 2.79 Å, where S had 1 P at 2.01 Å and 1 Zr at 2.61 Å, and lies 1.2 Å off the site.", "With self-interaction taken out, the study in r²SCAN traps an electron 0.89 eV from the conduction-band bottom, at a charge of 0. Methods can differ by half an eV or more on such a carrier, even on one structure.", "Another form of this crystal is 1 meV per atom lower, so this one may be unstable to a distortion that this supercell can't hold."]}, "run_times": {"this_property": ["Our DFT code, r²SCAN DFPT permittivity and Born charges with their ground state (18 atoms, 36 k-points, further k-points of its own for the field's response): 35 s on 16 vCPUs (AMD EPYC).", "Our DFT code, RPA@r²SCAN dielectric matrix at one q-point with its ground state (18 atoms, 2 k-points, 1,842 empty bands, 150 eV screening cutoff): 78 s on 16 vCPUs (AMD EPYC).", "Our DFT code, DD-RSH-CAM single point (18 atoms, 32 k-points): 96 s on 16 vCPUs (AMD EPYC).", "Our DFT code, DD-RSH-CAM's screened stand-in single point with band energies (18 atoms, 32 k-points, bands at 2 k-points): 2.2 min on 16 vCPUs (AMD EPYC).", "Our DFT code, r²SCAN single point (18 atoms, 36 k-points): 9 s on 4 vCPUs (AMD EPYC).", "Our DFT code, HSE06 single point with band energies (18 atoms, 32 k-points, bands at 2 k-points): 99 s on 16 vCPUs (AMD EPYC).", "Our DFT code, r²SCAN single point with band energies (18 atoms, 54 k-points, bands at 4 k-points): 12 s on 4 vCPUs (AMD EPYC).", "Our DFT code, r²SCAN DFPT Γ-point phonons, permittivity and Born charges with their ground state (18 atoms, 36 k-points, further k-points of its own for the field's response): 63 s on 16 vCPUs (AMD EPYC).", "pydefect, finite-size charge corrections, 28 runs: 2 to 4 s each on 4 vCPUs, summing to 81 s.", "Its runs, timed or not, include those on the perfect crystal, and the semilocal search for the defect's structures."]}}